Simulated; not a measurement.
{"formula": "CsCaRhF6", "space_group": "Imma", "property": "orbital make-up of the electronic states", "method": {"name": "r²SCAN, with Löwdin's projections of the states", "program": "our DFT code", "known_error": "In our tests on 61 crystals, our DFT code and VASP agreed within 0.05 eV on a centre and 1 point on a share nine times in ten, but another choice of orbitals often changes a share by 10 to 60% of itself, and typically moves a centre by 0.1 eV, or by 0.3 for an early metal's d and 0.7 for a metal's p."}, "notes": ["Our DFT code projects the states on free atoms' orbitals, made orthogonal by Löwdin's method, and our own script averages over energy, so counts and shares are approximate.", "A shell's centre is the mean energy of the middle 80% of its filled states, over all its element's atoms, and its marks are the means around their 10% and 90% points. Its count includes its share of the bonds, so a formally empty shell has one too.", "What a shell has below the lowest energy that is counted, as in the 2s bands of N, O and F, is left out, so its count can be short.", "Energies are from the valence-band top, and states are counted down to −12 eV, or −17 for Cs 5p. A shell may have gaps between its marks, so its centre is a mean and needn't be a level. Weight in a distant band can pull a mark far out, and the centre too.", "The shares of the highest filled and the lowest empty state are means over any states that are degenerate with them. Those within 0.3 eV can differ, since a flatter band nearby can outweigh that state.", "The rest of the states lies in shells that aren't named, such as most elements' outer s, or in no orbital, as between the atoms. Most metals' empty p shells aren't projected on, so their neighbours' counts and shares take in part of that weight.", "The empty d shell of Ca is projected on for the shares, and not for the counts.", "The empty d shell of Cs isn't projected on, so the other atoms' shares take in part of that weight.", "The d shell of Ca is wide enough to take in part of the neighbours' states, so its weight in the filled states can be too high.", "These states are calculated without spin–orbit coupling, which would split Cs 5p.", "The remaining notes are on the crystal's structure and ground state.", "In our tests on compounds of Rh, Ir, Pd, Pt or Au with oxygen or a halogen, the gap in r²SCAN was typically 30 to 50% narrower than HSE06's, which may itself be too wide."], "values": {"filled_shells": {"Cs 5p": {"electrons_per_atom": 6.0, "centre_eV": -7.11, "lower_mark_eV": -7.2, "upper_mark_eV": -6.7}, "Rh 4d": {"electrons_per_atom": 7.0, "centre_eV": -2.01, "lower_mark_eV": -6.2, "upper_mark_eV": -0.1}, "F 2p": {"electrons_per_atom": 5.7, "centre_eV": -4.02, "lower_mark_eV": -6.0, "upper_mark_eV": -2.4}}, "shares_within_0.3_eV_of_the_valence_band_top_percent": {"Rh 4d": 73, "F 2p": 25, "the rest": 1}, "shares_within_0.3_eV_of_the_conduction_band_bottom_percent": {"Rh 4d": 72, "F 2p": 19, "Ca 3d": 1, "the rest": 8}, "shares_of_the_highest_filled_state_percent": {"Rh 4d": 72, "F 2p": 26, "the rest": 2}, "shares_of_the_lowest_empty_state_percent": {"Rh 4d": 73, "F 2p": 18, "Ca 3d": 1, "the rest": 8}}, "structure": {"cell": {"a": 7.553, "b": 7.903, "c": 10.881}, "sites": [["Cs", "4e", 0, 0.25, 0.6197], ["Ca", "4a", 0, 0, 0], ["Rh", "4c", 0.25, 0.25, 0.25], ["F", "4e", 0, 0.25, 0.3073], ["F", "4e", 0, 0.25, 0.9083], ["F", "16j", 0.2228, 0.0703, 0.1257]], "relaxed_in": "r²SCAN", "starting_structure": "a calculated one from the Alexandria database"}, "ground_state": {"method": "r²SCAN", "program": "our DFT code", "energy_above_hull_meV_per_atom": 19, "magnetic_order": "none"}, "notes_on_the_results": {"notes": ["The highest energy at which Cs 5p holds most of the states is −6.96 eV, with no empty range between that and the next filled states."]}, "run_times": {"this_property": ["Our DFT code, r²SCAN single point with density of states, 2 runs (18 atoms, 5×5×5 k-mesh, 10×10×10 k-mesh for the density of states): 51 to 56 s each on 16 vCPUs (Intel Xeon).", "Of these, the runs added for the analysis of the shells (methods run: r²SCAN) used 15 vCPU-minutes.", "Of these, the runs added for the analysis of the band edges (methods run: r²SCAN) used 14 vCPU-minutes.", "A calculation may also rest on runs that weren't added for it."]}}